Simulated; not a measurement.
{"formula": "Ag2AuZn7", "space_group": "Cm", "property": "Mössbauer parameters", "of": {"nucleus": "197Au"}, "method": {"name": "r²SCAN", "program": "dft", "known_error": "Those of linear gold(I) were 11 to 38% too small, and those of square-planar gold(III) up to 1.9 mm/s off, most of all where the measured one is near zero."}, "notes": ["Spin–orbit coupling is left out, which can move the gradients at and beside Au. In our tests it moved some heavy elements' by next to nothing, and Bi's in Bi₂Se₃ by over half.", "The line was fitted to shifts from −1.47 to +2.45 mm/s, so one outside that range may be further off."], "structure": {"cell": {"a": 8.337, "b": 4.246, "c": 9.528, "beta": 110.99}, "sites": [["Ag", "2a", 0, 0, 0], ["Ag", "2a", 0.0245, 0, 0.318], ["Au", "2a", 0.0325, 0, 0.6374], ["Zn", "2a", 0.2779, 0, 0.9262], ["Zn", "2a", 0.3173, 0, 0.5467], ["Zn", "2a", 0.3228, 0, 0.2531], ["Zn", "2a", 0.5221, 0, 0.8211], ["Zn", "2a", 0.7245, 0, 0.0888], ["Zn", "2a", 0.7258, 0, 0.3749], ["Zn", "2a", 0.7479, 0, 0.6965]], "relaxed_in": "r²SCAN", "starting_structure": "a calculated one from the Alexandria database"}, "values": {"sites": {"Au": {"isomer_shift_mm_per_s": null, "quadrupole_splitting_mm_per_s": 1.21, "Vzz_1e21_V_per_m2": 11.1, "asymmetry": 0.38, "Vzz_axis": "along c"}}}, "ground_state": {"method": "r²SCAN", "program": "dft", "energy_above_hull_meV_per_atom": 68, "magnetic_order": "none"}, "notes_on_the_results": {"notes": ["The parameters are for atoms at rest. Velocities are for the γ ray of 77.3 keV. The splitting has the sign of eQVzz, for the ground level's tabulated quadrupole moment Q of +547 mb (Stone, IAEA, INDC(NDS)-0833, 2021).", "At Au the isomer shift comes out as +2.73 mm/s.", "By Löwdin's projections in the DFT code, Au's d orbitals hold 9.78 electrons, and dxy + dx²−y² − (dxz + dyz)/2 − dz² is −0.03, with z along the axis of Vzz. These counts move charge from anions to cations, so they compare only between sites with like neighbours, and to about 0.03 electron. A positive imbalance makes Vzz more positive, but uneven p orbitals, which aren't counted, often outweigh it.", "The isomer shift is against a source in Pt, from the density at the nucleus by a straight line that is fitted to the measured shifts of 12 sites. It misses those by nearly a fifth of their range, so the shift isn't given as a value."]}, "run_times": {"this_property": ["r²SCAN single point with electric field gradients (10 atoms, 2,700 k-points): 70 s on 16 vCPUs (Intel Xeon).", "r²SCAN single point with electric field gradients on a coarser k-mesh as a check (10 atoms, 1,512 k-points): 64 s on 16 vCPUs (Intel Xeon).", "r²SCAN single point (10 atoms, 648 k-points): 35 s on 16 vCPUs (AMD EPYC).", "Together these used 45 vCPU-minutes."]}}